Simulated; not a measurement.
{"title": "Selective deposition: binding and first reactions of LaCp₃ [tris(cyclopentadienyl)lanthanum] on amorphous SiO₂ with 4.1 OH per nm²", "notation": "A star marks what is bound to the surface. Cp is cyclopentadienyl.", "series": [{"series": "Selective deposition: LaCp₃ [tris(cyclopentadienyl)lanthanum] on each surface", "what_changes": "the surface"}, {"series": "Selective deposition: each precursor on amorphous SiO₂ with 4.1 OH per nm²", "what_changes": "the precursor"}], "method": {"slab": "The slab was cut from a glass that the learned potential PET-MAD-S 1.6 quenched from the melt, and that r²SCAN+rVV10 relaxed to zero stress. Its lower part is held, and the cut bonds there are capped with H or OH. That potential chose which silanols to condense, and annealed the top, and r²SCAN+rVV10 then chose among several forms. For this record DFT relaxed all but the 34 held atoms of the slab's 101 (Si₂₉H₁₂O₆₀), in a periodic cell of 12.05 by 12.04 Å at 91° (1.45 nm²) that is 32.5 Å high.", "dft": "Plane-wave PAW DFT, with a cutoff of 540 eV (around which the plane waves fade out), the Γ point alone, Gaussian smearing of 0.01 eV and a dipole correction. Each gas is one molecule in a box, at the same cutoff. Structures were converged on r²SCAN+rVV10's own forces, to 0.03 eV/Å unless a doubt says otherwise, by our optimiser, in which a learned potential only chooses the next point. Each energy is then a single point with a search for lower electronic states, magnetic ones included. The values in HSE06-D3(BJ), optB88-vdW, rev-vdW-DF2 and ωB97M-V are such single points on r²SCAN+rVV10's structures, and not those methods' own minima or saddles.", "search_for_poses": "Poses of the whole molecule were proposed by the learned potential PET-MAD-S 1.6.0 and another learned potential, from 240 starts and by brief heating. DFT relaxed 6 of the lowest. The bound state is the lowest that stayed whole, of those and of the reactions' own starts, and a lower one may exist.", "search_for_reactions": "The sorts of reaction were chosen by rule, from the molecule's groups and the face's sites. Each was searched with the potential PET-MAD (PET-MAD-S 1.6, learned from r²SCAN without spin), with D3(BJ) added, from many docked starts at a few sites of each kind and from the lowest poses, by climbing from half-made bonds and by driving them. A second search with a learned potential proposed further paths. DFT followed the likeliest paths of the likeliest sorts, going by their tops and by how firmly their products are held. A product is its own path's, and a lower one may lie at another site. A saddle has a negative curvature in DFT, and was followed down on both sides. No barrier was searched for between the gas, the bound state and a path's own start. A lower path, or another reaction altogether, may exist.", "warnings": "The optimiser's points go through the program's interface for dynamics, which can warn of a trajectory's energy whenever the search jumps to an unrelated structure. A real change of electronic state at a given structure shows against its single point, and is then listed as a doubt.", "states": "All of these are r²SCAN+rVV10's, unless a key names another method. An atom's number is its place in the cell, and a bonded neighbour is any atom within about 1.3 times the sum of the covalent radii, which at a saddle can be a mere contact. Energies count from the surface before the step, with any arriving gas far away. An imaginary wavenumber is from DFT's curvature along a direction that the optimiser's model gave, so its size is a lower limit. A slab's gap and edges are those of the whole thin slab at its k-points, surface states and underside included, so they aren't the material's own. Where a molecule has no bound empty level, its LUMO is a state of its box. The dipole is the whole cell's, and is positive where its positive end is on top. Lists of vibrations hold the other atoms still, and so can give a smaller imaginary one. Positions are those of the molecule and the atoms that hold it, with the vacuum along +z."}, "known_errors": ["This method's transition states missed our check against measurements: r²SCAN+rVV10 put 18 of 19, mostly of small molecules on silicon and metals, lower against the gas than experiments do, and was off by 0.38 eV on average (76% of their mean size, or 3.7 decades in a rate at 250 °C), and rev-vdW-DF2 by 0.30 eV (59%). A second check judged r²SCAN+rVV10's mean errors by pass marks that we fixed beforehand. Its measurements are mostly of small molecules, and its desorptions mostly of weakly bound ones, near 200 K. The 55 free-energy barriers to desorption from metals were 22% off, mostly too high, which passes, but is no better than guessing one value for all (rev-vdW-DF2 was 30% off, mostly too low, and misses). Without Au and Ag r²SCAN+rVV10's error is 32%, which would miss. The 31 on bare oxides and graphite were 18% off, which passes (rev-vdW-DF2 was 29% off, and misses). The 20 prefactors of desorption were 1.5 decades off, mostly too high, which only just passes, but is no better than guessing one value for all. The 16 free-energy barriers to a first reaction on metals were 26% off, mostly too low, which misses (rev-vdW-DF2 was 26% off, mostly too low, and misses). The 14 free-energy barriers to a layer's decomposition on metals were 51% off, mostly too high, which misses, and is no better than guessing one value for all (rev-vdW-DF2 was 50% off, and misses). The worst was four times too high, in a perfect layer that left its fragments no free site, and 3 more layers gave no value. The 10 chances that a precursor reacts at a collision were 4.2 decades off, too high in 8, which misses, and is no better than guessing one value for all (rev-vdW-DF2 was 4.0 decades off, too high in 8, and misses). About half of those references are our estimates from the dose that saturates a face, whereas the calculation is for its best site. The 12 chances that H₂ or CH₄ reacts at a collision with a metal were 1.6 decades off, too high in 12, which passes (rev-vdW-DF2 was 1.0 decades off, too high in 10, and passes). The 43 full layers' densities were 27% off, which misses. On metals the outcome was right for 42 of 43 molecules that react on heating, and 18 of 27 that leave whole, which misses. Another 5 of its slowest cases hadn't ended. No rate was checked for a precursor of Mo, Ru or Hf, on a native oxide, or for any precursor on a layer.", "In r²SCAN+rVV10, 39 bound states moved by 0.02 eV on average (1% of the binding), and by 0.2 eV at most. The tops of 34 fastest reactions moved by 0.11 eV (11% of the barrier): four were lower by 0.1 to 0.5 eV, and three were higher, the worst by 0.8 and 1.2 eV. Once a slower reaction's top fell by 0.5 eV, which made it the fastest. Both searches share their potentials and their rules for sites, so they can miss the same path.", "Outside the rates, energies are electronic ones, extrapolated to no smearing, with no zero-point, thermal or entropy terms and no spin–orbit coupling. They hold for this slab and coverage, and the slab's size wasn't varied for this case.", "The face is one ideal slab, without steps, defects or impurities other than any that its description names, and it carries one such molecule in each cell.", "These are calculated steps on ideal slabs, and no forecast of whether or where a film grows, even where the methods agree. A rule that we built on such steps called 22 of 50 published cases of selective deposition rightly (44%), where always saying “no selectivity” gets 25.", "The SiO₂ slab isn't in its lowest form. The values here count from the slab as it was prepared, unless they say otherwise."], "doubts": ["This is one patch of 1.5 nm² of one glass, whose sites differ from each other and from other patches'. It has strained small rings, and hollows about 5 Å deep."], "binding": {"value": {"quantity": "adsorption energy, which is negative where it binds. With its sign turned it's the barrier to desorption, if none lies in the way of adsorption", "eV": {"r²SCAN+rVV10": -1.51, "HSE06-D3(BJ)": -1.61, "optB88-vdW": -1.75, "rev-vdW-DF2": -1.4, "ωB97M-V": -1.59}, "agreement": "The slab's 5 methods with dispersion agree on the sign, and span 0.35 eV, or 23% of r²SCAN+rVV10's value."}, "relaxed_poses_above_the_lowest_in_r²SCAN+rVV10_eV": "0.00, 0.00, 0.01, 0.01, 0.06, 0.53. These are the relaxations' own energies, before any search for a lower magnetic state.", "held_by": "1 bond between its La and the face's O", "shortest_distances_Å": {"its La to the face's O": 2.76}, "its_most_stretched_bond": "La–C, by 4%", "states": {"the surface alone": {"bonded_neighbours_Å": {"Si74": "O98 1.59, O77 1.61, O78 1.64, O63 1.65", "O98": "H99 0.98, Si74 1.59"}, "bader_charges_e": {"Si74": 3.35, "O98": -1.49}, "gap_eV": {"r²SCAN+rVV10": 6.22, "HSE06-D3(BJ)": 7.34}, "band_edges_from_the_vacuum_eV": {"r²SCAN+rVV10": {"highest_filled": -8.15, "lowest_empty": -1.93}, "HSE06-D3(BJ)": {"highest_filled": -9.09, "lowest_empty": -1.75}}, "dipole_e_Å": -0.49}, "the free molecule": {"bonded_neighbours_Å": {"La102": "15 C at 2.82 to 2.85"}, "bader_charges_e": {"La102": 1.85}, "homo_lumo_gap_eV": {"r²SCAN+rVV10": 3.19, "HSE06-D3(BJ)": 3.77}}, "the bound molecule": {"bonded_neighbours_Å": {"Si74": "O77 1.61, O98 1.63, O78 1.63, O63 1.64", "O98": "H99 0.99, Si74 1.63, La102 2.76", "La102": "O98 2.76, 15 C at 2.80 to 2.93"}, "bader_charges_e": {"Si74": 3.35, "O98": -1.5, "La102": 1.89, "sum over the atoms from the gas": 0.05}, "gap_eV": {"r²SCAN+rVV10": 2.96, "HSE06-D3(BJ)": 3.55}, "dipole_e_Å": -0.85}}, "vibrations": {"method": "r²SCAN+rVV10, harmonic, with imaginary wavenumbers written as negative", "moving_atoms": "C15H16LaO", "zero_point_energy_less_the_reactants_eV": 0.03, "wavenumbers_per_cm": [3340, 3235, 3231, 3225, 3220, 3219, 3212, 3210, 3204, 3201, 3196, 3192, 3190, 3189, 3187, 3179, 1474, 1469, 1467, 1466, 1461, 1460, 1393, 1393, 1392, 1390, 1384, 1379, 1286, 1283, 1280, 1152, 1150, 1142, 1099, 1083, 1082, 1079, 1079, 1075, 1071, 1039, 1036, 1031, 1029, 1026, 1025, 899, 894, 892, 889, 885, 879, 857, 856, 855, 855, 854, 854, 812, 796, 783, 782, 782, 776, 772, 770, 769, 757, 744, 637, 634, 625, 623, 623, 622, 331, 258, 248, 244, 242, 228, 222, 218, 217, 199, 192, 115, 113, 97, 71, 66, 57, 54, 46, 33, 28, 27, 25]}, "positions_Å": "O63 7.10 2.81 13.49; Si74 7.30 1.90 14.84; O77 6.20 0.73 14.89; O78 8.74 1.13 14.92; O98 6.93 2.84 16.12; H99 7.35 3.73 16.08; La102 4.65 2.84 17.67; C103 6.04 1.12 19.41; C104 5.94 0.36 18.22; C105 4.59 0.01 18.03; C106 3.84 0.54 19.10; C107 4.74 1.23 19.96; H108 6.94 1.52 19.83; H109 6.77 0.09 17.58; H110 4.20 -0.58 17.22; H111 2.78 0.42 19.27; H112 4.48 1.73 20.88; C113 3.16 2.83 15.15; C114 2.54 1.81 15.90; C115 1.83 2.42 16.97; C116 2.01 3.82 16.85; C117 2.83 4.07 15.73; H118 3.77 2.68 14.26; H119 2.63 0.75 15.73; H120 1.28 1.91 17.74; H121 1.64 4.56 17.55; H122 3.17 5.04 15.39; C123 4.36 4.88 19.57; C124 5.67 4.39 19.79; C125 6.46 4.75 18.69; C126 5.65 5.49 17.79; C127 4.37 5.59 18.35; H128 3.53 4.79 20.25; H129 6.00 3.83 20.65; H130 7.51 4.53 18.56; H131 5.98 5.96 16.87; H132 3.53 6.11 17.92"}, "reactions": [{"sort": "exchange of its C₅H₅ with the face's O–H", "equation": "O–H* + LaCp₃ → O–La(C₅H₅)₂* + CpH", "reacting_bonds": {"where_the_path's_search_began": "at an OH bonded to one Si, with that group's own hydrogen, from a start that also touches an OH bonded to one Si", "bonds_to_form": ["H95–C113", "La102–O94"], "bonds_to_break": ["O94–H95"], "pairs_that_the_search_drew_together": ["La102–O96"], "bonds_free_to_break_or_stay": ["La102–C113", "La102–C114", "La102–C115", "La102–C116", "La102–C117"]}, "outcome": "One saddle was found on the path.", "values": [{"quantity": "barrier, from the bound molecule to the highest saddle", "eV": {"r²SCAN+rVV10": 0.62, "HSE06-D3(BJ)": 0.79, "optB88-vdW": 0.62, "rev-vdW-DF2": 0.67, "ωB97M-V": 0.79}, "agreement": "The slab's 5 methods with dispersion span 0.17 eV, or 27% of r²SCAN+rVV10's value."}, {"quantity": "energy of the highest saddle, from the reactants apart", "eV": {"r²SCAN+rVV10": -0.89, "HSE06-D3(BJ)": -0.82, "optB88-vdW": -1.14, "rev-vdW-DF2": -0.73, "ωB97M-V": -0.8}, "agreement": "The slab's 5 methods with dispersion agree on the sign, and span 0.41 eV, or 46% of r²SCAN+rVV10's value."}, {"quantity": "reaction energy with all the products on the surface, from the reactants apart", "eV": {"r²SCAN+rVV10": -1.57, "HSE06-D3(BJ)": -1.65, "optB88-vdW": -1.92, "rev-vdW-DF2": -1.45, "ωB97M-V": -1.72}, "agreement": "The slab's 5 methods with dispersion agree on the sign, and span 0.47 eV, or 30% of r²SCAN+rVV10's value."}, {"quantity": "reaction energy with the by-product in the gas, from the reactants apart", "eV": {"r²SCAN+rVV10": -0.9, "HSE06-D3(BJ)": -1.02, "optB88-vdW": -1.18, "rev-vdW-DF2": -0.87, "ωB97M-V": -1.01}, "agreement": "The slab's 5 methods with dispersion agree on the sign, and span 0.31 eV, or 34% of r²SCAN+rVV10's value."}, {"quantity": "desorption energy of the by-product, which includes the surface's relaxation afterwards, with no barrier searched for", "eV": {"r²SCAN+rVV10": 0.67, "HSE06-D3(BJ)": 0.63, "optB88-vdW": 0.74, "rev-vdW-DF2": 0.58, "ωB97M-V": 0.71}, "agreement": "The slab's 5 methods with dispersion agree on the sign, and span 0.16 eV, or 24% of r²SCAN+rVV10's value."}], "states": [{"state": "the path's start", "is": "a minimum", "energy_eV": -1.15, "lengths_Å": {"H95–C113": 1.93, "La102–O94": 2.86, "O94–H95": 0.99, "La102–O96": 4.82, "La102–C113": 3.06, "La102–C114": 2.97, "La102–C115": 2.83, "La102–C116": 2.87, "La102–C117": 2.99}, "bonded_neighbours_Å": {"O94": "H95 0.99, Si72 1.63, La102 2.86", "H95": "O94 0.99", "O96": "H97 0.97, Si72 1.63", "La102": "15 C at 2.82 to 3.06, O94 2.86, O98 3.02", "C113": "H118 1.09, C114 1.41, C117 1.42, La102 3.06", "C114": "H119 1.08, C113 1.41, C115 1.41, La102 2.97", "C115": "H120 1.08, C114 1.41, C116 1.41, La102 2.83", "C116": "H121 1.08, C117 1.40, C115 1.41, La102 2.87", "C117": "H122 1.08, C116 1.40, C113 1.42, La102 2.99"}, "bader_charges_e": {"O94": -1.5, "H95": 0.61, "O96": -1.48, "La102": 1.9, "C113": -0.19, "C114": -0.11, "C115": -0.16, "C116": -0.12, "C117": -0.14, "sum over the atoms from the gas": 0.09}, "gap_eV": {"r²SCAN+rVV10": 3.1, "HSE06-D3(BJ)": 3.68}, "dipole_e_Å": -0.66, "other_bonds_since_the_reactants": "O98–La102 formed"}, {"state": "the saddle", "is": "a saddle", "energy_eV": -0.89, "lengths_Å": {"H95–C113": 1.37, "La102–O94": 2.61, "O94–H95": 1.26, "La102–O96": 4.54, "La102–C113": 3.21, "La102–C114": 3.07, "La102–C115": 2.94, "La102–C116": 3.05, "La102–C117": 3.23}, "angles_deg": {"O94–H95–C113": 172, "La102–C113–H95": 55, "H95–O94–La102": 79, "C113–La102–O94": 52, "C114–La102–O94": 72, "C115–La102–O94": 95, "C116–La102–O94": 90, "C117–La102–O94": 65}, "imaginary_wavenumber_per_cm": 980, "bonded_neighbours_Å": {"O94": "H95 1.26, Si72 1.60, La102 2.61", "H95": "O94 1.26, C113 1.37, La102 2.68", "O96": "H97 0.97, Si72 1.65", "La102": "O94 2.61, O98 2.78, H95 2.68, 13 C at 2.81 to 3.07", "C113": "H118 1.09, H95 1.37, C114 1.44, C117 1.45", "C114": "H119 1.08, C115 1.39, C113 1.44, La102 3.07", "C115": "H120 1.08, C114 1.39, C116 1.43, La102 2.94", "C116": "H121 1.08, C117 1.38, C115 1.43, La102 3.05", "C117": "H122 1.08, C116 1.38, C113 1.45"}, "bader_charges_e": {"O94": -1.52, "H95": 0.44, "O96": -1.47, "La102": 1.96, "C113": -0.24, "C114": -0.1, "C115": -0.14, "C116": -0.1, "C117": -0.1}, "gap_eV": {"r²SCAN+rVV10": 3.44, "HSE06-D3(BJ)": 4.04}, "dipole_e_Å": -0.47, "other_bonds_since_the_reactants": "O98–La102 formed"}, {"state": "the path's end", "is": "a minimum", "energy_eV": -1.57, "lengths_Å": {"H95–C113": 1.1, "La102–O94": 2.31, "O94–H95": 2.61, "La102–O96": 4.2, "La102–C113": 3.76, "La102–C114": 3.05, "La102–C115": 3.54, "La102–C116": 4.4, "La102–C117": 4.51}, "bonded_neighbours_Å": {"O94": "Si72 1.57, La102 2.31", "H95": "C113 1.10", "O96": "H97 0.97, Si72 1.66", "La102": "O94 2.31, O98 2.67, 11 C at 2.81 to 3.05", "C113": "H118 1.10, H95 1.10, C117 1.49, C114 1.49", "C114": "H119 1.08, C115 1.36, C113 1.49, La102 3.05", "C115": "H120 1.08, C114 1.36, C116 1.45", "C116": "H121 1.08, C117 1.35, C115 1.45", "C117": "H122 1.08, C116 1.35, C113 1.49"}, "bader_charges_e": {"O94": -1.57, "H95": 0.06, "O96": -1.47, "La102": 1.99, "C113": -0.01, "C114": -0.12, "C115": -0.05, "C116": -0.03, "C117": -0.04}, "gap_eV": {"r²SCAN+rVV10": 3.47, "HSE06-D3(BJ)": 4.26}, "dipole_e_Å": -0.35, "other_bonds_since_the_reactants": "O98–La102 formed"}, {"state": "the surface after the step", "is": "a minimum", "lengths_Å": {"La102–O94": 2.27, "La102–O96": 4.04}, "bonded_neighbours_Å": {"O94": "Si72 1.57, La102 2.27", "O96": "H97 0.97, Si72 1.67", "La102": "O94 2.27, O98 2.61, 10 C at 2.80 to 2.88"}, "bader_charges_e": {"O94": -1.56, "O96": -1.47, "La102": 2.01}, "gap_eV": {"r²SCAN+rVV10": 3.97, "HSE06-D3(BJ)": 4.62}, "band_edges_from_the_vacuum_eV": {"r²SCAN+rVV10": {"highest_filled": -5.8, "lowest_empty": -1.82}, "HSE06-D3(BJ)": {"highest_filled": -6.22, "lowest_empty": -1.6}}, "dipole_e_Å": -0.41, "other_bonds_since_the_reactants": "O98–La102 formed"}, {"state": "the leaving gas", "is": "a molecule of C₅H₆", "lengths_Å": {"H95–C113": 1.1}, "bonded_neighbours_Å": {"H95": "C113 1.10", "C113": "H118 1.10, H95 1.10, C117 1.50, C114 1.50", "C114": "H119 1.08, C115 1.35, C113 1.50", "C115": "H120 1.08, C114 1.35, C116 1.46", "C116": "H121 1.08, C117 1.35, C115 1.46", "C117": "H122 1.08, C116 1.35, C113 1.50"}, "bader_charges_e": {"H95": 0.03, "C113": 0.02, "C114": -0.05, "C115": -0.04, "C116": -0.04, "C117": -0.05}, "homo_lumo_gap_eV": {"r²SCAN+rVV10": 4.15, "HSE06-D3(BJ)": 5.0}}], "vibrations_at_its_top": {"method": "r²SCAN+rVV10, harmonic, with imaginary wavenumbers written as negative", "moving_atoms": "C15H17LaO2", "zero_point_energy_less_the_reactants_eV": -0.1, "wavenumbers_per_cm": [3570, 3233, 3231, 3228, 3218, 3217, 3213, 3211, 3210, 3199, 3199, 3195, 3193, 3188, 3185, 3113, 1508, 1474, 1468, 1466, 1463, 1462, 1419, 1395, 1394, 1393, 1390, 1385, 1356, 1284, 1282, 1277, 1153, 1148, 1139, 1091, 1084, 1083, 1081, 1079, 1078, 1076, 1042, 1038, 1033, 1031, 1029, 1020, 1006, 951, 918, 906, 898, 889, 886, 874, 864, 857, 856, 856, 855, 849, 827, 799, 795, 789, 782, 775, 772, 766, 746, 739, 663, 644, 633, 628, 624, 622, 605, 433, 312, 261, 256, 252, 248, 242, 230, 219, 210, 204, 189, 149, 124, 119, 109, 92, 83, 77, 67, 57, 51, 38, 29, 25, -983]}, "positions_Å": {"the saddle": "Si72 8.50 5.67 14.60; O94 7.29 5.73 15.63; H95 6.83 6.78 16.14; O96 9.20 4.18 14.73; H97 10.10 4.17 15.09; La102 5.42 4.75 17.18; C103 3.50 3.06 15.90; C104 4.16 3.72 14.84; C105 3.81 5.08 14.87; C106 2.91 5.27 15.94; C107 2.73 4.03 16.59; H108 3.57 2.01 16.14; H109 4.80 3.25 14.11; H110 4.15 5.84 14.18; H111 2.47 6.21 16.25; H112 2.12 3.85 17.46; C113 6.30 7.82 16.85; C114 4.87 7.75 16.83; C115 4.43 7.37 18.09; C116 5.57 7.24 18.94; C117 6.70 7.53 18.21; H118 6.84 8.54 16.22; H119 4.24 7.97 15.98; H120 3.40 7.21 18.39; H121 5.54 6.95 19.99; H122 7.72 7.51 18.57; C123 4.89 4.13 19.90; C124 4.50 2.98 19.19; C125 5.65 2.37 18.66; C126 6.77 3.13 19.07; C127 6.31 4.21 19.84; H128 4.24 4.81 20.43; H129 3.48 2.62 19.08; H130 5.68 1.48 18.05; H131 7.80 2.91 18.84; H132 6.92 4.97 20.30", "the surface after the step": "Si72 8.46 5.75 14.63; O94 7.20 5.90 15.58; O96 9.14 4.25 14.85; H97 10.06 4.24 15.16; La102 5.65 4.80 16.82; C103 3.43 3.13 16.07; C104 3.97 3.62 14.86; C105 3.73 5.01 14.80; C106 3.04 5.38 15.98; C107 2.85 4.21 16.76; H108 3.45 2.10 16.40; H109 4.46 3.03 14.10; H110 4.02 5.67 14.00; H111 2.72 6.38 16.24; H112 2.37 4.17 17.73; C123 5.11 5.88 19.35; C124 5.18 4.49 19.58; C125 6.52 4.08 19.41; C126 7.29 5.22 19.08; C127 6.42 6.33 19.04; H128 4.23 6.50 19.42; H129 4.35 3.85 19.85; H130 6.89 3.07 19.53; H131 8.35 5.24 18.89; H132 6.71 7.35 18.82"}}], "rates": {"about": "Rates are by transition-state theory, from each named method's energies on r²SCAN+rVV10's structures, with a value for each temperature. The spread is the range of the methods' logarithms. rev-vdW-DF2 and optB88-vdW are close kin, so their agreement shows little. Gases are ideal, with their translation, rigid rotation, symmetry number and spin. Calculated vibrations are r²SCAN+rVV10's harmonic ones, of the whole molecule and of the surface's light atoms that it engages. A small imaginary one counts as real, and any under 50 cm⁻¹ is raised to that. Every site is taken to cover 0.2 nm², to match the calculated one, to ignore its neighbours and to trap each molecule that strikes it while it's empty. Desorption follows from that by detailed balance. “At once” marks a constant over kT/h, about 10¹³ s⁻¹, where this theory fails and no spread is given. A reaction's rate is how fast an unreacted site is converted for good, if that were its only reaction. A product can fall back until its by-product leaves, or until a further step uses it up, which is assumed to take a second. Only the time that a site spends unreacted is counted, so a rate can exceed that step's. The rate includes the wait for a molecule, so it can't exceed the collisions, and methods that all reach that limit may still differ on the barrier. Tunnelling, other conformers and a weakly bound molecule's free gliding are left out, so the spread isn't the whole error. These are single steps on an ideal face, and not rates of growth.", "celsius": [150, 250, 350, 450], "gas_pressure_Pa": 10, "log10_collisions_with_a_site_per_second": [4.1, 4.1, 4.1, 4.0], "the_whole_molecule": {"vibrations": "calculated", "entropy_of_adsorption_J_per_mol_K_at_250_C_and_1_bar": -193, "desorption": {"log10_prefactor_per_second_at_250_C": 18.0, "arrhenius_activation_energy_eV_at_250_C": {"r²SCAN+rVV10": 1.39, "rev-vdW-DF2": 1.28, "optB88-vdW": 1.64, "HSE06-D3(BJ)": 1.49, "ωB97M-V": 1.47}, "log10_rate_constant_per_second": {"r²SCAN+rVV10": [1.3, 4.5, 6.7, 8.2], "rev-vdW-DF2": [2.6, 5.6, 7.6, 9.0], "optB88-vdW": [-1.6, 2.2, 4.7, 6.5], "HSE06-D3(BJ)": [0.2, 3.6, 5.9, 7.5], "ωB97M-V": [0.4, 3.8, 6.0, 7.6], "spread": [4.2, 3.4, 2.9, 2.5]}}, "log10_share_of_sites_taken_if_it_did_not_react": {"r²SCAN+rVV10": [0.0, -0.6, -2.6, -4.2], "rev-vdW-DF2": [0.0, -1.5, -3.5, -4.9], "optB88-vdW": [0.0, 0.0, -0.7, -2.5], "HSE06-D3(BJ)": [0.0, -0.1, -1.9, -3.5], "ωB97M-V": [0.0, -0.2, -2.0, -3.6], "spread": [0.0, 1.5, 2.8, 2.4]}}, "reactions": [{"equation": "O–H* + LaCp₃ → O–La(C₅H₅)₂* + CpH", "vibrations": "calculated", "over_its_transition_state_from_the_bound_molecule": {"log10_prefactor_per_second_at_250_C": 12.5, "arrhenius_activation_energy_eV_at_250_C": {"r²SCAN+rVV10": 0.51, "rev-vdW-DF2": 0.56, "optB88-vdW": 0.5, "HSE06-D3(BJ)": 0.67, "ωB97M-V": 0.67}, "log10_rate_constant_per_second": {"r²SCAN+rVV10": [6.4, 7.6, 8.4, 9.0], "rev-vdW-DF2": [5.9, 7.1, 8.0, 8.6], "optB88-vdW": [6.5, 7.6, 8.4, 9.0], "HSE06-D3(BJ)": [4.5, 6.0, 7.0, 7.8], "ωB97M-V": [4.5, 6.0, 7.1, 7.8], "spread": [2.0, 1.6, 1.4, 1.2]}}, "log10_reverse_rate_constant_per_second": {"r²SCAN+rVV10": [5.0, 6.3, 7.2, 7.9], "rev-vdW-DF2": [4.6, 6.0, 6.9, 7.6], "optB88-vdW": [3.8, 5.3, 6.4, 7.1], "HSE06-D3(BJ)": [3.2, 4.9, 6.0, 6.8], "ωB97M-V": [2.2, 4.0, 5.3, 6.2], "spread": [2.8, 2.3, 1.9, 1.7]}, "desorption_of_its_by_product": {"log10_prefactor_per_second_at_250_C": 16.7, "arrhenius_activation_energy_eV_at_250_C": {"r²SCAN+rVV10": 0.54, "rev-vdW-DF2": 0.45, "optB88-vdW": 0.62, "HSE06-D3(BJ)": 0.51, "ωB97M-V": 0.59}, "log10_rate_constant_per_second": {"r²SCAN+rVV10": [10.2, 11.4, 12.2, 12.8], "rev-vdW-DF2": [11.2, 12.3, 13.0, "at once"], "optB88-vdW": [9.2, 10.7, 11.6, 12.3], "HSE06-D3(BJ)": [10.6, 11.8, 12.6, 13.1], "ωB97M-V": [9.6, 11.0, 11.9, 12.5], "spread": [2.0, 1.6, 1.4, null]}}, "log10_chance_that_a_colliding_molecule_reacts_before_it_leaves": {"r²SCAN+rVV10": [0.0, 0.0, 0.0, -0.1], "rev-vdW-DF2": [0.0, 0.0, -0.1, -0.5], "optB88-vdW": [0.0, 0.0, 0.0, 0.0], "HSE06-D3(BJ)": [0.0, 0.0, 0.0, -0.2], "ωB97M-V": [0.0, 0.0, 0.0, -0.2], "spread": [0.0, 0.0, 0.1, 0.5]}, "log10_rate_per_site_per_second": {"r²SCAN+rVV10": [4.1, 4.1, 4.1, 4.0], "rev-vdW-DF2": [4.1, 4.1, 3.9, 3.5], "optB88-vdW": [4.1, 4.1, 4.1, 4.0], "HSE06-D3(BJ)": [4.0, 4.1, 4.0, 3.8], "ωB97M-V": [4.0, 4.1, 4.0, 3.8], "spread": [0.1, 0.0, 0.2, 0.5]}}]}, "run_times": ["placing of the adsorbate's starts, by geometry alone: 6 s on 4 vCPUs (AMD EPYC).", "relaxations with a learned potential, and not DFT, 2 runs (132 atoms): 2 to 64 s each on one shared H100.", "anneals by molecular dynamics, and relaxations with a learned potential, and not DFT, 2 runs (121 to 132 atoms): 41 to 46 s each on one shared H100.", "search for poses with the learned potential PET-MAD-S 1.6.0 and D3 (132 atoms): 2,335 s on 16 vCPUs (AMD EPYC).", "r²SCAN+rVV10 relaxation, with the learned potential PET-MAD choosing the steps, 11 runs (101 to 132 atoms): 36 to 952 s each on 16 vCPUs (AMD EPYC, Intel Xeon).", "r²SCAN+rVV10 single point, with a search for lower electronic states, 9 runs (101 to 132 atoms): 45 to 275 s each on 16 vCPUs (AMD EPYC, Intel Xeon).", "r²SCAN+rVV10 relaxation of a molecule in the DFT code, with the learned potential PET-MAD choosing the steps (31 atoms): 127 s on 16 vCPUs (Intel Xeon).", "r²SCAN+rVV10 single point of a molecule in the DFT code, with a search for lower electronic states (31 atoms): 135 s on 16 vCPUs (Intel Xeon).", "search for the step's paths with the learned potential PET-MAD and D3(BJ) (132 atoms): 4,749 s on 16 vCPUs (Intel Xeon).", "first guesses at the step's saddles with the learned potential PET-MAD and D3(BJ) (132 atoms): 352 s on 16 vCPUs (Intel Xeon).", "searches for saddles and their ends with a learned potential, and not DFT, 3 runs (132 atoms): 40 to 150 s each on one shared H100.", "turning groups about their bonds, with no energies: 3 s on 4 vCPUs (AMD EPYC).", "checks of the proposed structures with the learned potential PET-MAD and D3(BJ) (132 atoms): 1,715 s on 8 vCPUs (Intel Xeon).", "r²SCAN+rVV10 search for saddles and their ends in the DFT code, with the learned potential PET-MAD choosing the steps (132 atoms): 1,386 s on 32 vCPUs (AMD EPYC).", "r²SCAN+rVV10 relaxation of a molecule in the DFT code, with the learned potential PET-MAD choosing the steps (11 atoms): 50 s on 8 vCPUs (Intel Xeon).", "r²SCAN+rVV10 single point of a molecule in the DFT code, with a search for lower electronic states (11 atoms): 108 s on 8 vCPUs (Intel Xeon).", "rev-vdW-DF2 single point of a molecule in the DFT code, with a search for lower electronic states (31 atoms): 188 s on 16 vCPUs (Intel Xeon).", "optB88-vdW single point of a molecule in the DFT code, with a search for lower electronic states (31 atoms): 22 s on 16 vCPUs (AMD EPYC).", "HSE06-D3(BJ) single point of a molecule in the DFT code, with a search for lower electronic states (31 atoms): 58 s on 16 vCPUs (AMD EPYC).", "ωB97M-V single point of a molecule in the DFT code, with a search for lower electronic states (31 atoms): 197 s on 16 vCPUs (AMD EPYC).", "rev-vdW-DF2 single point of a molecule in the DFT code, with a search for lower electronic states (11 atoms): 60 s on 8 vCPUs (Intel Xeon).", "optB88-vdW single point of a molecule in the DFT code, with a search for lower electronic states (11 atoms): 61 s on 8 vCPUs (Intel Xeon).", "HSE06-D3(BJ) single point of a molecule in the DFT code, with a search for lower electronic states (11 atoms): 83 s on 8 vCPUs (Intel Xeon).", "ωB97M-V single point of a molecule in the DFT code, with a search for lower electronic states (11 atoms): 285 s on 8 vCPUs (Intel Xeon).", "rev-vdW-DF2 single point, with a search for lower electronic states, 2 runs (101 to 132 atoms): 30 to 66 s each on 16 vCPUs (AMD EPYC, Intel Xeon).", "optB88-vdW single point, with a search for lower electronic states, 2 runs (101 to 132 atoms): 29 to 47 s each on 16 vCPUs (AMD EPYC).", "HSE06-D3(BJ) single point, with a search for lower electronic states (101 atoms): 13 s on one H200.", "ωB97M-V single point, with a search for lower electronic states (101 atoms): 31 s on one H200.", "rev-vdW-DF2 single points on 4 structures in the DFT code, with a search for lower electronic states (132 atoms): 191 s on 16 vCPUs (AMD EPYC).", "optB88-vdW single points on 4 structures in the DFT code, with a search for lower electronic states (132 atoms): 417 s on 16 vCPUs (Intel Xeon).", "HSE06-D3(BJ) single points on 4 structures in the DFT code, with a search for lower electronic states (132 atoms): 2,711 s on 16 vCPUs (Intel Xeon).", "ωB97M-V single points on 4 structures in the DFT code, with a search for lower electronic states (132 atoms): 2,449 s on 16 vCPUs (AMD EPYC).", "r²SCAN+rVV10 force constants by finite differences in the DFT code, 14 runs (31 to 132 atoms): 111 to 5,183 s each on 16 vCPUs (AMD EPYC, Intel Xeon).", "HSE06-D3(BJ) single point, with a search for lower electronic states (132 atoms): 270 s on 16 vCPUs (AMD EPYC).", "ωB97M-V single point, with a search for lower electronic states (132 atoms): 1,050 s on 16 vCPUs (Intel Xeon).", "r²SCAN+rVV10 force constants by finite differences in the DFT code (101 atoms): 448 s on 32 vCPUs (Intel Xeon).", "r²SCAN+rVV10 force constants by finite differences in the DFT code (11 atoms): 435 s on 8 vCPUs (Intel Xeon)."]}